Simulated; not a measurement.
{"formula": "YCoP", "space_group": "I4_1md", "property": "electric field gradients and quadrupole couplings", "method": {"name": "r²SCAN", "program": "dft", "known_error": "In our tests on 74 crystals, none a known magnet or with a U, 83 quadrupole couplings lay typically 10% from the measured ones, but small ones can be far off, and in four salts with nearly degenerate d orbitals Fe's Mössbauer splittings were mostly 1.6 to 3 times too large."}, "notes": ["The gradients are for atoms at rest. Vzz is the tensor's principal value of largest size. A coupling is the size of eQVzz/h, for the isotope's tabulated quadrupole moment Q (Stone, IAEA, INDC(NDS)-0833, 2021).", "The gradients are those of the magnetic state, whose order, uneven filling of the orbitals or slight distortion can give a site a gradient or an asymmetry that the structure's symmetry forbids. Where it makes a site's atoms differ, the largest is given. An NQR line leaves out the hyperfine field of that order, which would split it.", "The remaining notes are on the crystal's structure and ground state.", "r²SCAN puts the magnetic metals Cr, Fe and Co too low in energy beside many of their compounds, so one that has been made can seem unstable, most of all where that element is among its competing phases.", "r²SCAN can give a metal moments that are too large, or that the real one lacks, and can choose the wrong order."], "caution": "Some of these results are doubtful; see the notes after them.", "structure": {"cell": {"a": 3.898, "c": 13.225}, "sites": [["Y", "4a", 0, 0, 0], ["Co", "4a", 0, 0, 0.4124], ["P", "4a", 0, 0, 0.5811]], "relaxed_in": "r²SCAN", "starting_structure": "a calculated one from the Alexandria database"}, "values": {"sites": {"Y": {"Vzz_1e21_V_per_m2": 1.72, "asymmetry": 0.85}, "Co": {"Vzz_1e21_V_per_m2": 4.08, "asymmetry": 0.22, "Vzz_axis": "at right angles to c", "isotope": "59Co", "quadrupole_coupling_size_MHz": 41.5, "highest_NQR_line_MHz": 8.84}, "P": {"Vzz_1e21_V_per_m2": 1.64, "asymmetry": 0.33}}}, "ground_state": {"method": "r²SCAN", "program": "dft", "energy_above_hull_meV_per_atom": 163, "magnetic_order": "ferromagnetic", "kind_of_order_is_decided_in_this_method": false}, "notes_on_the_results": {"notes": ["By Löwdin's projections, Co's d orbitals hold 8.01 electrons, and dxy + dx²−y² − (dxz + dyz)/2 − dz² is −0.17, with z along the axis of Vzz. These counts move charge from anions to cations, so they compare only between sites with like neighbours, and to about 0.03 electron. A positive imbalance makes Vzz more positive, but uneven p orbitals, which aren't counted, often outweigh it.", "At Y and P, a coarser mesh of k-points may change the gradient by up to a quarter, or by 0.04 × 10²¹ V/m² where it is small.", "Where the asymmetry is near 1, Vzz's sign and axis say little.", "The remaining notes are on the crystal's structure and ground state.", "The magnetic order is undecided, since the lowest states are too close to rank with confidence."]}, "run_times": {"this_property": ["r²SCAN single point with electric field gradients, 2 runs (6 atoms, spin-polarised): 49 s (1,944 k-points) and 99 s (3,969 k-points) on 16 vCPUs (AMD EPYC).", "r²SCAN single point (6 atoms, 1,152 k-points, spin-polarised): 2.4 min on 4 vCPUs (AMD EPYC).", "Together these used 49 vCPU-minutes."]}}